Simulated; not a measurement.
{"formula": "SrFe2(P2O7)2", "space_group": "P-1", "property": "orbital make-up of the electronic states", "method": {"name": "r²SCAN+U (U = 2.5 eV on Fe), with Löwdin's projections of the states", "program": "our DFT code", "known_error": "In our tests on eleven compounds of Cr to Ni, VASP's U, which acts on other orbitals than our DFT code's, gave the d states 1 to 9 points more of the valence edge, in one made the lowest empty state another band's, and moved the d states' centre up by up to 0.4 eV and the anion's p down by up to 0.6 in the five where those were compared, while another choice of orbitals often changes a share by 10 to 60% of itself."}, "notes": ["Our DFT code projects the states on free atoms' orbitals, made orthogonal by Löwdin's method, and our own script averages over energy, so counts and shares are approximate.", "A shell's centre is the mean energy of the middle 80% of its filled states, over all its element's atoms, and its marks are the means around their 10% and 90% points. Its count includes its share of the bonds, so a formally empty shell has one too.", "What a shell has below the lowest energy that is counted, as in the 2s bands of N, O and F, is left out, so its count can be short.", "Energies are from the valence-band top, and states are counted down to −12 eV. A shell may have gaps between its marks, so its centre is a mean and needn't be a level. Weight in a distant band can pull a mark far out, and the centre too.", "The U lowers the filled states of the shell that it acts on and raises the empty ones, so these figures depend on its size.", "The shares of the highest filled and the lowest empty state are means over any states that are degenerate with them. Those within 0.3 eV can differ, since a flatter band nearby can outweigh that state.", "The rest of the states lies in shells that aren't named, such as most elements' outer s, or in no orbital, as between the atoms. Most metals' empty p shells aren't projected on, so their neighbours' counts and shares take in part of that weight.", "The empty d shell of Sr is projected on for the shares, and not for the counts.", "The d shell of Sr is wide enough to take in part of the neighbours' states, so its weight in the filled states can be too high.", "The remaining notes are on the crystal's structure and ground state.", "In our tests on oxides, the gap in r²SCAN with a U missed measured ones by 0.5 eV on average, and was about as often too wide as too narrow.", "r²SCAN+U can choose the wrong magnetic order, or give one to a crystal that really has none."], "structure": {"cell": {"a": 4.815, "b": 7.147, "c": 7.847, "alpha": 89.92, "beta": 87.62, "gamma": 72.84}, "sites": [["Sr", "1a", 0, 0, 0], ["Fe", "1b", 0, 0, 0.5], ["Fe", "1e", 0.5, 0.5, 0], ["P", "2i", 0.0362, 0.3794, 0.2446], ["P", "2i", 0.3815, 0.2307, 0.7012], ["O", "2i", 0.0895, 0.1932, 0.3444], ["O", "2i", 0.1116, 0.6473, 0.9202], ["O", "2i", 0.1793, 0.1008, 0.7077], ["O", "2i", 0.1897, 0.4473, 0.6509], ["O", "2i", 0.313, 0.4331, 0.2084], ["O", "2i", 0.3821, 0.8203, 0.4358], ["O", "2i", 0.4918, 0.2401, 0.8821]], "relaxed_in": "r²SCAN+U (U = 2.5 eV on Fe)", "starting_structure": "a measured one from the Crystallography Open Database"}, "values": {"filled_shells": {"Fe 3d": {"electrons_per_atom": 5.6, "centre_eV": -5.66, "lower_mark_eV": -7.6, "upper_mark_eV": -1.8}, "P 3p": {"electrons_per_atom": 1.1, "centre_eV": -5.33, "lower_mark_eV": -8.9, "upper_mark_eV": -2.3}, "O 2p": {"electrons_per_atom": 5.1, "centre_eV": -2.92, "lower_mark_eV": -6.8, "upper_mark_eV": -0.6}}, "shares_within_0.3_eV_of_the_valence_band_top_percent": {"O 2p": 92, "Fe 3d": 6, "the rest": 2}, "shares_within_0.3_eV_of_the_conduction_band_bottom_percent": {"Fe 3d": 91, "O 2p": 7, "P 3p": 1, "the rest": 1}, "shares_of_the_highest_filled_state_percent": {"O 2p": 86, "Fe 3d": 11, "the rest": 2}, "shares_of_the_lowest_empty_state_percent": {"Fe 3d": 94, "O 2p": 4, "the rest": 1}}, "ground_state": {"method": "r²SCAN+U", "program": "our DFT code", "energy_above_hull_meV_per_atom": 0, "magnetic_order": "ferrimagnetic"}, "notes_on_the_results": {"notes": ["The remaining notes are on the crystal's structure and ground state.", "Its opposed Fe moments are equal, as in an antiferromagnet, and it counts as ferrimagnetic only because no symmetry relates their sites."]}, "run_times": {"this_property": ["Our DFT code, r²SCAN+U single point with density of states, 2 runs (21 atoms, 96 k-points, 672-point k-mesh for the density of states, spin-polarised): 76 to 83 s each on 16 vCPUs (AMD EPYC).", "Of these, the runs added for the analysis of the shells used 22 vCPU-minutes.", "Of these, the runs added for the analysis of the band edges used 20 vCPU-minutes."]}}